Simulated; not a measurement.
{"formula": "C12H16Cl2N4Ni", "space_group": "P2_1/c", "property": "effective masses", "method": {"name": "r²SCAN+rVV10 without spin–orbit coupling or phonons, as the bare bands' conductivity masses, averaged over each edge's carriers at 300 K", "program": "The DFT code and BoltzTraP2 26.3.1"}, "notes": ["A carrier's mass is the harmonic mean over directions.", "The distance to the next band is the least at one k-point, among the states within 0.1 eV of the edge.", "A density-of-states mass is that of one band with both spins which would hold as many carriers.", "The moments are held in their order, which a real crystal may have lost at 300 K. Another order, even of nearly the same energy, can halve or double a heavy mass.", "Coordinates of k are in the reciprocal axes of the conventional cell.", "The remaining notes are on the crystal's structure and ground state.", "Without a U, the gap in r²SCAN+rVV10 of a compound with moments on an open d shell can be several times too narrow.", "r²SCAN+rVV10 can choose the wrong magnetic order, or give one to a crystal that really has none."], "caution": "Some of these results are doubtful; see the notes after them.", "structure": {"cell": {"a": 11.371, "b": 5.626, "c": 11.797, "beta": 114.54}, "sites": [["N", "4e", 0.1425, 0.1445, 0.1604], ["N", "4e", 0.159, 0.6772, 0.497], ["H", "4e", 0.1119, 0.1926, 0.2277], ["H", "4e", 0.1367, 0.6596, 0.9546], ["H", "4e", 0.1686, 0.2954, 0.1291], ["H", "4e", 0.1865, 0.5668, 0.444], ["H", "4e", 0.3146, 0.0813, 0.3974], ["H", "4e", 0.3453, 0.0116, 0.601], ["H", "4e", 0.473, 0.7492, 0.4754], ["H", "4e", 0.4876, 0.0484, 0.8248], ["Ni", "2a", 0, 0, 0], ["C", "4e", 0.2439, 0.5273, 0.7076], ["C", "4e", 0.2519, 0.695, 0.6232], ["C", "4e", 0.3244, 0.5476, 0.8335], ["C", "4e", 0.34, 0.619, 0.1664], ["C", "4e", 0.4118, 0.7649, 0.3765], ["C", "4e", 0.4198, 0.598, 0.293], ["Cl", "4e", 0.0402, 0.1847, 0.3784]], "relaxed_in": "r²SCAN+rVV10", "starting_structure": "a measured one from the Crystallography Open Database"}, "values": {"electron_mass_mₑ": 22, "electron_masses_by_direction_mₑ": {"at 9° from c": 13, "along b": 29, "at 9° from the normal to the bc plane": 41}, "electron_density_of_states_mass_mₑ": 5.8, "effective_density_of_conduction_states_at_300_K_per_cm3": 3.5e+20, "conduction_bottom_at": "zone-boundary point k = (0.5, 0, 0)", "distance_to_the_next_conduction_band_of_its_spin_eV": 0.0, "distance_to_the_conduction_bottom_of_the_other_spin_eV": 0.37, "hole_mass_mₑ": 15, "hole_masses_by_direction_mₑ": {"along b": 11, "at 2° from c": 13, "at 2° from the normal to the bc plane": 36}, "hole_density_of_states_mass_mₑ": 6.0, "effective_density_of_valence_states_at_300_K_per_cm3": 3.7e+20, "valence_top_at": "Γ", "distance_to_the_next_valence_band_of_its_spin_eV": 0.0, "distance_to_the_valence_top_of_the_other_spin_eV": 0.64}, "ground_state": {"method": "r²SCAN+rVV10", "program": "dft", "energy_above_hull_meV_per_atom": 139, "magnetic_order": "ferromagnetic", "kind_of_order_is_decided_in_this_method": false}, "notes_on_the_results": {"notes": ["The gap of these bands, 2.57 eV, is well under HSE06's, 4.32, but HSE06 can overstate the gaps of such compounds, so either may be the nearer.", "The remaining notes are on the crystal's structure and ground state.", "Its volume ends 6% smaller than in the measured structure from which it began. The calculation leaves out thermal and zero-point expansion.", "The magnetic order is undecided, since the lowest states are too close to rank with confidence.", "The gap depends on the order: in r²SCAN+rVV10 and on the same k-points, another state, with opposed spins and no net moment, has a gap that is 0.07 eV wider."], "on_the_method": {"known_error": "We have no test on magnets or on crystals of molecules or on bands as narrow as its electrons' and holes', whose masses depend strongly on the functional, and whose real carriers often hop as small polarons."}}, "run_times": {"this_property": ["r²SCAN+rVV10 single point with band energies, 6 runs (70 atoms, 60 k-points, spin-polarised): from 19 s (bands at 1 k-point) to 5.3 min (bands at 320 k-points) on 16 vCPUs, summing to 11 min.", "BoltzTraP2, band interpolation and Boltzmann transport (70 atoms, 12 bands, 110 irreducible k-points): 5 s on 4 vCPUs (AMD EPYC).", "Together these used 2.9 vCPU-hours."]}}